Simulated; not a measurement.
{"formula": "Nb2O5", "space_group": "C2/c", "property": "relaxed structure and formation energy", "method": {"name": "r²SCAN", "program": "dft", "known_error": "On oxides and halides in our tests, it missed measured formation enthalpies by 0.07 eV per atom and volumes by 1% on average. Its competing phases and elements may have used one too. Put on one zero, their energies agreed within 0.13 meV per atom in nine of ten, but about one magnetic run in fifty ended in another state."}, "notes": ["A learned potential took the relaxation's first steps, and DFT finished it. No distortion of lower symmetry was looked for, except any that an order of spins or orbitals brings, so the crystal may be unstable against one.", "The hull is built from a list of measured and predicted phases of these elements, in the same method. Most of those were relaxed by a learned potential and then loosely by DFT, which in a few left the potential's cell as it was.", "In our tests the cohesive energies of 22 transition metals missed by 0.4 eV per atom on average, and a compound carries its elements' errors in proportion.", "A label such as O1 counts that element's sites, in the structure's order.", "The formation energy is relative to bcc Nb and O₂ molecules.", "In a wide-gap oxide of Ti, V, Nb, Ta, Mo or W, the gap in r²SCAN is typically 0 to 15% below the measured edge of absorption, by our tests."], "structure": {"cell": {"a": 12.795, "b": 4.893, "c": 5.579, "beta": 104.56}, "sites": [["Nb", "8f", 0.1403, 0.2423, 0.251], ["O", "4e", 0, 0.1058, 0.25], ["O", "8f", 0.1099, 0.4453, 0.9733], ["O", "8f", 0.2055, 0.07, 0.6281]], "relaxed_in": "r²SCAN", "before_relaxation": {"source": "a measured one from the Crystallography Open Database", "space_group": "C2/c", "cell": {"a": 12.73, "b": 4.88, "c": 5.56, "beta": 105.05}, "sites": [["Nb", "8f", 0.14, 0.238, 0.249], ["O", "4e", 0, 0.099, 0.25], ["O", "8f", 0.111, 0.446, 0.969], ["O", "8f", 0.205, 0.074, 0.625]]}}, "values": {"formation_energy_eV_per_atom": -2.889, "energy_above_hull_meV_per_atom": 0, "cohesive_energy_eV_per_atom": 6.76, "band_gap_eV": 3.05, "gap_is_direct": false, "least_direct_gap_eV": 3.19, "density_g_per_cm3": 5.22, "volume_Å3_per_atom": 12.07, "magnetic_order": "none", "dimensions_of_bonding": 3, "is_polar": false, "nearest_neighbours_Å": {"Nb–O": 1.8}, "neighbours": {"Nb": "6 O at 1.80 to 2.22 Å [NbO₆ octahedron, uneven bonds, angles 76 to 102°]", "O1": "2 Nb at 1.91 Å (139° apart)", "O2": "2 Nb at 1.80 and 2.07 Å (153° apart)", "O3": "3 Nb (1 at 1.95, 1 at 2.13 and 1 at 2.22 Å)"}, "shortest_distances_of_other_pairs_Å": {"Nb–Nb": 3.42}, "lowest_mixture_of_other_formulas": [{"formula": "Nb12O29", "space_group": "C2/m", "share_of_atoms": 0.976, "formation_energy_eV_per_atom": -2.881, "structure_is_from": "the Materials Project"}, {"formula": "O2", "space_group": "C2/m", "share_of_atoms": 0.024, "formation_energy_eV_per_atom": -0.028, "structure_is_from": "the Materials Project"}], "energy_above_that_mixture_meV_per_atom": -75}, "measured": ["Measured at an unlisted temperature: a = 12.730 Å, b = 4.880 Å, c = 5.560 Å and β = 105.05° (Naturwissenschaften 51, 633, 1964; COD 1528678). The relaxed volume is 1.4% larger. In the measured cell, the relaxed fractional coordinates put every atom within 0.04 Å of its measured place.", "Measured on Nb2O5 (amorphous): band gap 3.4 eV.", "Measured on Nb2O5 (orthorhombic, Pbam): band gap 3.5 eV.", "Measured on Nb2O5 (phase not stated): band gap 3.48 eV.", "Measured on Nb2O5 (phase not stated): band gap 3.4 eV (approximate).", "Measured on Nb2O5 (phase not stated): cohesive energy 6.85 eV per atom (atomization enthalpy at 298 K, from measured heats, thermochemical cycle).", "Measured: density 5.29 g/cm³ (B, X-ray).", "Measured on Nb2O5 (phase not stated): formation enthalpy -1900.8 kJ/mol (298 K).", "Measured on Nb2O5 (phase not stated): formation enthalpy -462.96 kcal/mol (298 K).", "Measured on Nb2O5 (phase not stated): formation enthalpy -454 kcal/mol (298 K).", "Measured: volume 11.91 Å³/atom (diffraction)."], "notes_on_the_results": {"notes": ["Through its 6 O, Nb shares an edge with 1 Nb, and corners with 7 Nb (Nb–O–Nb 123 to 153°).", "Another structure of this formula, in space group P2, lies 3 meV per atom above the crystal, which counts as a tie, and its volume is about 16% larger.", "The relaxed crystal is itself among the listed phases, one from the Materials Project, and the Materials Project or the COD lists a sample in its space group.", "No moments survive from a start with parallel spins.", "The band gap is indirect, from Γ to a point near k = (0.75, 0, −0.37). The least direct gap lies at a point near k = (0.78, 0, −0.25). Here k is in the reciprocal axes of the conventional cell."]}, "run_times": {"relaxation_and_ground_state": ["r²SCAN single point, 2 runs (14 atoms): 7 s (60 k-points, spin-polarised) and 11 s (240 k-points) on 4 vCPUs (AMD EPYC).", "r²SCAN relaxation (14 atoms, 60 k-points, 6 steps): 4 s on 16 vCPUs (AMD EPYC).", "r²SCAN single point with band energies (14 atoms, 60 k-points, bands at 135 k-points): 5 s on 16 vCPUs (AMD EPYC).", "r²SCAN single point with band energies, 2 runs (14 atoms, 60 k-points): 5 s (bands at 27 k-points) and 6 s (bands at 42 k-points) on 4 vCPUs (AMD EPYC).", "Together these used 4.3 vCPU-minutes."]}}